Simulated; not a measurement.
{"formula": "Pt5HgP", "space_group": "P4/mmm", "property": "relaxed structure and formation energy", "method": {"name": "r²SCAN", "program": "our DFT code", "known_error": "On alloys and other crystals with few anions or none in our tests, it missed measured formation enthalpies by 0.05 eV per atom and volumes by 1.5% on average. Its competing phases and elements may have used one too. Put on one zero, their energies agreed within 0.13 meV per atom in nine of ten, but about one magnetic run in fifty ended in another state."}, "notes": ["A learned potential took the relaxation's first steps, and DFT finished it. No distortion of lower symmetry was looked for, except any that an order of spins or orbitals brings, so the crystal may be unstable against one.", "The values with spin–orbit coupling rest on a further run, with no atom moved. All the others leave it out. In our tests on six compounds, our DFT code and VASP differed by 0.01 eV per atom on average in the coupling's effect on the formation energy.", "The hull is built from a list of measured and predicted phases of these elements, in the same method. Most of those were relaxed by a learned potential and then loosely by DFT, which in a few left the potential's cell as it was.", "In our tests the cohesive energies of 22 transition metals missed by 0.4 eV per atom on average, and a compound carries its elements' errors in proportion.", "The states at the Fermi level are averaged over about 0.1 eV.", "A label such as Pt1 counts that element's sites, in the structure's order.", "Our list of phases has no other structure of this formula, so none was compared."], "structure": {"cell": {"a": 3.934, "c": 7.196}, "sites": [["Pt", "1a", 0, 0, 0], ["Pt", "4i", 0, 0.5, 0.3028], ["Hg", "1c", 0.5, 0.5, 0], ["P", "1b", 0, 0, 0.5]], "relaxed_in": "r²SCAN", "before_relaxation": {"source": "a calculated one from the Materials Project", "space_group": "P4/mmm", "cell": {"a": 3.939, "c": 7.21}, "sites": [["Pt", "1a", 0, 0, 0], ["Pt", "4i", 0, 0.5, 0.3031], ["Hg", "1c", 0.5, 0.5, 0], ["P", "1b", 0, 0, 0.5]]}}, "values": {"formation_energy_eV_per_atom": -0.254, "energy_above_hull_meV_per_atom": 0, "cohesive_energy_eV_per_atom": 4.86, "band_gap_eV": 0.0, "states_at_fermi_level_per_eV_per_atom": 0.39, "unenhanced_sommerfeld_coefficient_mJ_per_K2_per_mol_of_atoms": 0.92, "density_g_per_cm3": 18.0, "volume_Å3_per_atom": 15.91, "magnetic_order": "none", "formation_energy_with_spin_orbit_eV_per_atom": -0.226, "band_gap_with_spin_orbit_eV": 0.0, "states_at_fermi_level_with_spin_orbit_per_eV_per_atom": 0.41, "dimensions_of_bonding": 3, "is_polar": false, "nearest_neighbours_Å": {"Pt–P": 2.43, "Pt–Hg": 2.78}, "neighbours": {"Pt1": "4 Hg at 2.78 Å and 8 Pt at 2.94 Å [cuboctahedron]", "Pt2": "2 P at 2.43 Å (108° apart), 7 Pt (4 at 2.78, 1 at 2.84 and 2 at 2.94 Å) and 2 Hg at 2.94 Å", "Hg": "12 Pt (4 at 2.78 and 8 at 2.94 Å) [cuboctahedron]", "P": "8 Pt at 2.43 Å [PPt₈ cube]"}, "shortest_distances_of_other_pairs_Å": {"Hg–Hg": 3.93}, "lowest_mixture_of_other_formulas": [{"formula": "Pt5P2", "space_group": "C2/c", "share_of_atoms": 0.5, "formation_energy_eV_per_atom": -0.445, "structure_is_from": "the Materials Project"}, {"formula": "Pt", "share_of_atoms": 0.321}, {"formula": "PtHg4", "space_group": "Im-3m", "share_of_atoms": 0.179, "formation_energy_eV_per_atom": -0.153, "structure_is_from": "the Materials Project"}], "energy_above_that_mixture_meV_per_atom": -5}, "notes_on_the_results": {"notes": ["The formation energy is relative to fcc Pt, solid Hg and black P (measured enthalpies start from red P or else from white P, which lies higher).", "The relaxed crystal is itself among the listed phases, one from the Materials Project, and the Materials Project or the COD lists a sample in its space group.", "No lower state came from starting with parallel spins."]}, "run_times": {"relaxation_and_ground_state": ["Our DFT code, r²SCAN single point, 5 runs (7 atoms): from 6 s (72 k-points, spin-polarised) to 20 s (294 k-points, spin-polarised, light settings) on 4 vCPUs, summing to 52 s.", "Our DFT code, r²SCAN relaxation (7 atoms, 384 k-points, 5 steps): 12 s on 4 vCPUs (AMD EPYC).", "Our DFT code, r²SCAN single point with band energies (7 atoms, 384 k-points, bands at 205 k-points): 13 s on 4 vCPUs (Intel Xeon 6975P-C).", "Our DFT code, r²SCAN single point with density of states (7 atoms, 216 k-points, 1,728-point k-mesh for the density of states): 7 s on 4 vCPUs (Intel Xeon 6975P-C).", "Our DFT code, r²SCAN+SOC single point with density of states (7 atoms, 216 k-points, 1,728-point k-mesh for the density of states): 54 s on 4 vCPUs (Intel Xeon Platinum 8259CL).", "Together these used 9.2 vCPU-minutes."]}}